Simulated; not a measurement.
{"formula": "Ca2Ni4GeSi", "space_group": "P-3m1", "property": "optical response and colour of a metal", "method": {"name": "r²SCAN", "program": "dft", "known_error": "In our tests on 21 metals, its reflectance near 633 nm missed the measured one by 4 percentage points in the median, but by 19 to 28 in copper, TiN and AuAl₂, and in an earlier test by 38 in VN."}, "notes": ["The spectrum is that of independent particles, without local fields or spin–orbit coupling. The free electrons' damping isn't calculated, but taken as 0.1 eV. The transitions between bands are smeared by 0.1 eV, and their lifetimes, which would smooth peaks and dips, are left out.", "A reflectance is a flat surface's at normal incidence, and the colour is that of its mirror reflection in daylight. They and ε are means over polarisations. The film is free-standing and has that mean ε, and the sunlight is AM1.5G. The sphere is far smaller than the wavelength, and a value for a range is a mean over photon energy. The dip is the lowest clear local minimum from 390 to 750 nm, and its place is only rough.", "The lowest plasmon is taken as the first energy at which ε₁ rises through zero with an ε₂ under 2, or under 5 if that zero is sharp. The strongest peak of energy loss can lie far higher. Over 8 eV ε₁ often grazes zero, so the plasmon can be many eV wide, and another zero could have counted. Its energy hasn't been tested against measurement."], "values": {"unscreened_plasma_energy_of_free_electrons_eV": 5.46, "least_unscreened_plasma_energy_over_polarisations_eV": 2.59, "polarisation_of_plasmon_and_onset": "across c", "lowest_plasmon_eV": 13.35, "interband_onset_eV": null, "reflectance_percent": {"450 nm": 51, "550 nm": 42, "633 nm": 51, "650 nm": 52}, "permittivity_at_633_nm": {"ε1": -2.4, "ε2": 9.9}, "dip_in_reflectance": {"wavelength_nm": 530, "reflectance_percent": 42}, "interband_ε2": {"0.5 eV": 16, "0.75 eV": 7.2, "1 eV": 5.8, "1.25 eV": 9.1, "1.5 eV": 15, "2 eV": 9.3, "3 eV": 6.7, "5 eV": 4.9}, "plasmonic_quality_−ε1/ε2_at_633_nm": 0.24, "colour_CIELAB": {"L*": 73, "a*": 7, "b*": -5, "C*": 9}, "sunlight_absorbed_by_an_opaque_piece_percent": 41, "daylight_through_a_10_nm_film_percent": 40, "width_of_hyperbolic_range_eV": 0.7, "absorption_of_a_small_sphere_in_water_um2_per_um3": {"400 to 700 nm": 27, "700 to 1350 nm": 6.1}, "mean_interband_ε2_from_800_to_2500_nm": 9.3}, "structure": {"cell": {"a": 4.01, "c": 9.806}, "sites": [["Ca", "2d", "1/3", "2/3", 0.2516], ["Ni", "2d", "1/3", "2/3", 0.5371], ["Ni", "2d", "1/3", "2/3", 0.9614], ["Ge", "1a", 0, 0, 0], ["Si", "1b", 0, 0, 0.5]], "relaxed_in": "r²SCAN", "starting_structure": "a calculated one from the Open Quantum Materials Database"}, "ground_state": {"method": "r²SCAN", "program": "dft", "energy_above_hull_meV_per_atom": 14, "magnetic_order": "none"}, "notes_on_the_results": {"notes": ["The free electrons' plasma energy is 5.46 eV (6.4 across c and 2.6 along c). The plasmon is given for light polarised across c, where the crystal conducts best. That polarisation's ε₁ first rises through zero at 2.33 eV, but with an ε₂ of 9.4 that is too damped to count as a plasmon. The lowest zero that is sharp, or has little loss, is the plasmon at 13.35 eV.", "Up to 8 eV, the mean ε₂ of the transitions between bands has local peaks of 15 at 1.5 eV, 12 at 2.6 eV, 5.7 at 4.6 eV and 5.7 at 6.7 eV. For light polarised across c, the ε₂ of the transitions between bands is already over 1 at 0.3 eV, the lowest energy that is looked at, so no onset is given. A clear window, in which it stays under 1 just above the plasmon, is looked for only where the plasmon lies under 5 eV.", "At 633 nm, by axis, ε is −4.3 + 8.0i across c and 1.5 + 14i along c. Depending on the polarisation, it reflects 53% across c and 46% along c, a contrast of 7 points.", "Between 0.5 and 5 eV, a small sphere of it in water absorbs with its most prominent peak at 3.94 eV, where its cross-section for each volume is 64 μm² per μm³ and ε is −1.5 + 4.4i for the polarisation that absorbs most. The sphere's plasmon needs ε₁ near −3.5 and a small ε₂.", "From 0.72 eV to 1.42 eV the crystal is hyperbolic: ε₁ is negative for one polarisation and positive for another, and in both larger in size than ε₂. The loss matters least at 0.90 eV, where ε is −48 + 13i across c and 11 + 3.0i along c. Its lower end is set by the positive ε₁, and just beyond it ε is 3.1 + 3.5i along c. Its upper end is set by the positive ε₁, and just beyond it ε is 22 + 24i along c."]}, "run_times": {"this_property": ["r²SCAN single point with independent-particle optics (8 atoms, 605 k-points, 128 bands, k·p interpolation between the k-points): 97 s on 4 vCPUs (AMD EPYC)."]}}